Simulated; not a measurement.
{"formula": "BaLa2ZnS5", "space_group": "I4/mcm", "property": "relaxed structure and formation energy", "method": {"name": "r²SCAN", "program": "dft", "known_error": "On compounds other than oxides and halides in our tests, it missed measured formation enthalpies by 0.06 eV per atom and volumes by 1.6% on average. Its competing phases and elements may have used any of our builds. Put on one zero, their energies agreed within 0.13 meV per atom in nine of ten, but about one magnetic run in fifty ended in another state."}, "notes": ["A learned potential took the relaxation's first steps, and DFT finished it. No distortion of lower symmetry was looked for, except any that an order of spins or orbitals brings, so the crystal may be unstable against one.", "The hull is built from a list of measured and predicted phases of these elements, in the same method. Most of those were relaxed by a learned potential and then loosely by DFT, which in a few left the potential's cell as it was.", "A label such as S1 counts that element's sites, in the structure's order.", "Our list of phases has no other structure of this formula, so none was compared.", "The gap in r²SCAN is typically 20 to 30% too narrow, by our tests."], "values": {"formation_energy_eV_per_atom": -2.181, "energy_above_hull_meV_per_atom": 0, "cohesive_energy_eV_per_atom": 5.09, "band_gap_eV": 1.86, "gap_is_direct": true, "least_direct_gap_eV": 1.86, "density_g_per_cm3": 4.85, "volume_Å3_per_atom": 24.36, "magnetic_order": "none", "dimensions_of_bonding": 3, "is_polar": false, "nearest_neighbours_Å": {"Zn–S": 2.29, "La–S": 2.83, "Ba–S": 3.42}, "neighbours": {"Ba": "10 S at 3.42 Å", "La": "8 S (2 at 2.83, 2 at 3.00 and 4 at 3.13 Å) and 1 La at 3.70 Å", "Zn": "4 S at 2.29 Å [ZnS₄ tetrahedron, angles 95 to 117°]", "S1": "4 La at 3.00 Å and 2 Ba at 3.42 Å", "S2": "1 Zn at 2.29 Å, 3 La (1 at 2.83 and 2 at 3.13 Å) and 2 Ba at 3.42 Å"}, "shortest_distances_of_other_pairs_Å": {"La–Zn": 3.89}, "lowest_mixture_of_other_formulas": [{"formula": "BaLa2S4", "space_group": "Pnma", "share_of_atoms": 0.778, "formation_energy_eV_per_atom": -2.512, "structure_is_by_analogy": true}, {"formula": "ZnS", "space_group": "F-43m", "share_of_atoms": 0.222, "formation_energy_eV_per_atom": -0.982, "structure_is_from": "the Materials Project"}], "energy_above_that_mixture_meV_per_atom": -9}, "measured": ["Measured at an unlisted temperature: a = 7.982 Å and c = 13.671 Å (Wakeshima and Hinatsu, Journal of Solid State Chemistry 159, 163, 2001; COD 1526912). The relaxed volume is 0.7% larger. In the measured cell, the relaxed fractional coordinates put every atom within 0.03 Å of its measured place.", "Measured: volume 24.20 Å³/atom (diffraction)."], "structure": {"cell": {"a": 8.009, "c": 13.671}, "sites": [["Ba", "4a", 0, 0, 0.25], ["La", "8h", 0.1632, 0.6632, 0], ["Zn", "4b", 0, 0.5, 0.25], ["S", "4c", 0, 0, 0], ["S", "16l", 0.1495, 0.6495, 0.3633]], "relaxed_in": "r²SCAN", "before_relaxation": {"source": "a measured one from the Crystallography Open Database", "space_group": "I4/mcm", "cell": {"a": 7.982, "c": 13.671}, "sites": [["Ba", "4a", 0, 0, 0.25], ["La", "8h", 0.1623, 0.6623, 0], ["Zn", "4b", 0, 0.5, 0.25], ["S", "4c", 0, 0, 0], ["S", "16l", 0.151, 0.651, 0.3624]]}}, "notes_on_the_results": {"notes": ["Through its 10 S, Ba shares faces with 8 La, edges with 4 Ba and 4 Zn, and corners with 2 Ba and 8 La. Through its 8 S, La shares faces with 4 Ba and 5 La, edges with 2 Zn, and corners with 4 Ba, 2 La and 2 Zn. Through its 4 S, Zn shares edges with 4 Ba and 4 La, and corners with 4 La.", "The formation energy is relative to bcc Ba, double hcp La, hcp Zn and orthorhombic S₈.", "The relaxed crystal is itself among the listed phases, one from the Materials Project, and the Materials Project or the COD lists a sample in its space group.", "No moments survive from a start with parallel spins.", "The band gap is direct, at the zone-boundary point k = (0, 0, 1). Here k is in the reciprocal axes of the conventional cell."]}, "run_times": {"relaxation_and_ground_state": ["r²SCAN single point, 2 runs (18 atoms): 10 s (3×3×3 k-mesh, spin-polarised) and 10 s (5×5×5 k-mesh) on 4 vCPUs (AMD EPYC).", "r²SCAN relaxation (18 atoms, 3×3×3 k-mesh, 4 steps): 11 s on 4 vCPUs (AMD EPYC).", "r²SCAN single point with band energies (18 atoms, 3×3×3 k-mesh, bands at 37 k-points): 8 s on 16 vCPUs (AMD EPYC).", "r²SCAN single point with band energies (18 atoms, 3×3×3 k-mesh, bands at 14 k-points): 10 s on 4 vCPUs (AMD EPYC).", "Together these used 4.9 vCPU-minutes."]}}